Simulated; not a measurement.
{"formula": "In2Ga4O9", "space_group": "P-3c1", "property": "band gap", "method": {"name": "HSE06, without phonons or spin–orbit coupling, but for the values that name the coupling", "program": "dft", "known_error": "In our tests on 31 oxides and halides of Zn, Cd, Ga, In, Ge, Sn or Sb, HSE06's gap was nearly always narrower than the measured one, by 0.55 eV on average."}, "notes": ["HSE06's band edges were sought on its k-mesh, at points where the ground state's bands lie at or near their edges, and where its own levels pointed to a narrower gap. So a place that symmetry doesn't fix is usually taken from those bands, and is only rough.", "Coordinates of k are in the reciprocal axes of the conventional cell."], "structure": {"cell": {"a": 5.158, "c": 13.838}, "sites": [["In", "4c", 0, 0, 0.1397], ["Ga", "4d", "1/3", "2/3", 0.019], ["Ga", "4d", "1/3", "2/3", 0.3108], ["O", "6f", 0.6785, 0, 0.25], ["O", "12g", 0.0295, 0.3876, 0.419]], "relaxed_in": "r²SCAN", "starting_structure": "a calculated one from the Alexandria database"}, "values": {"band_gap_eV": 3.71, "gap_type": "indirect", "valence_top_at": "near k = (0.17, 0.17, 0)", "conduction_bottom_at": "Γ", "least_direct_gap_eV": 3.78, "least_direct_gap_at": "Γ", "band_gap_with_spin_orbit_eV": 3.71}, "ground_state": {"method": "r²SCAN", "program": "dft", "energy_above_hull_meV_per_atom": 51, "band_gap_eV": 2.7, "magnetic_order": "none"}, "notes_on_the_results": {"notes": ["Spin–orbit coupling doesn't change the gap in r²SCAN on this structure, and so is taken not to change HSE06's."]}, "run_times": {"this_property": ["HSE06 single point with band energies (30 atoms, 36 k-points, bands at 3 k-points): 30 s on 16 vCPUs (AMD EPYC).", "r²SCAN+SOC single point with band energies (30 atoms, 36 k-points, with a search for the band edges over many further k-points): 25 s on 16 vCPUs (AMD EPYC).", "Together these used 15 vCPU-minutes.", "Of these, the runs added for a study of the band edges with spin–orbit coupling (methods run: r²SCAN+SOC) used 6.7 vCPU-minutes.", "A calculation may also rest on runs that weren't added for it."]}}